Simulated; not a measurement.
{"formula": "Cr3Ni2Rh3", "space_group": "Immm", "property": "altermagnetism and spin splitting", "method": {"name": "r²SCAN", "program": "dft", "known_error": "Its classing of a given order agreed with a second analysis for all 137 antiferromagnets in our tests, so it is as sure as the calculated order and structure."}, "notes": ["The remaining notes are on the crystal's structure and ground state.", "r²SCAN puts the magnetic metals Cr, Fe and Co too low in energy beside many of their compounds, so one that has been made can seem unstable, most of all where that element is among its competing phases.", "r²SCAN can give a metal moments that are too large, or that the real one lacks, and can choose the wrong order.", "r²SCAN's large moments on Cr made several metals' volumes over 5% too large in our tests."], "values": {"is_altermagnet": false, "largest_spin_moment_within_a_sphere_μB": 2.73}, "structure": {"cell": {"a": 3.638, "b": 3.739, "c": 14.981}, "sites": [["Cr", "2a", 0, 0, 0], ["Cr", "4j", 0.5, 0, 0.3705], ["Ni", "4i", 0, 0, 0.2514], ["Rh", "2c", 0.5, 0.5, 0], ["Rh", "4j", 0.5, 0, 0.1295]], "relaxed_in": "r²SCAN", "starting_structure": "a calculated one from the Alexandria database"}, "ground_state": {"method": "r²SCAN", "program": "dft", "energy_above_hull_meV_per_atom": 44, "magnetic_order": "antiferromagnetic"}, "notes_on_the_results": {"notes": ["In the calculated order, spins are opposed in all of the Cr1–Cr2 pairs at 2.69 Å and in none of the Cr1–Cr1 pairs at 3.64 Å. An element's sites are numbered as they come in the structure. The real crystal's pattern can be another.", "It isn't an altermagnet, since a translation takes one spin's atoms to the other's, which makes the two spins' bands the same at every k-point. None of the orders that were searched is one."]}}